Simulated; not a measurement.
{"formula": "Tl2SbCl5", "space_group": "C2", "property": "electric field gradients and quadrupole couplings", "method": {"name": "r²SCAN+rVV10", "program": "dft", "known_error": "In our tests on 74 crystals, 83 quadrupole couplings of various elements lay typically 10% from the measured ones, and within 25% four times in five, though small ones can be far off."}, "notes": ["The gradients are for atoms at rest. Vzz is the tensor's principal value of largest size. A coupling is the size of eQVzz/h, for the isotope's tabulated quadrupole moment Q (Stone, IAEA, INDC(NDS)-0833, 2021). A site's number counts its element's sites in the structure's order.", "Spin–orbit coupling is left out, which can move the gradients at and beside Tl and Sb. In our tests it moved some heavy elements' by next to nothing, and Bi's in Bi₂Se₃ by over half.", "We haven't compared a gradient at Tl with measurement, so the known error doesn't cover it.", "The remaining notes are on the crystal's structure and ground state.", "Without spin–orbit coupling, the gap in r²SCAN+rVV10 of a halide of Tl or Pb is typically about 10% too narrow."], "values": {"sites": {"Tl": {"Vzz_1e21_V_per_m2": -2.86, "asymmetry": 0.33}, "Sb": {"Vzz_1e21_V_per_m2": -8.75, "asymmetry": 0.23, "isotope": "121Sb", "quadrupole_coupling_size_MHz": 115, "highest_NQR_line_MHz": 34.1}, "Cl1": {"Vzz_1e21_V_per_m2": 20.7, "asymmetry": 0.21, "Vzz_axis": "along b (towards a neighbouring Sb)", "isotope": "35Cl", "quadrupole_coupling_size_MHz": 40.8, "highest_NQR_line_MHz": 20.5}, "Cl2": {"Vzz_1e21_V_per_m2": 10.6, "asymmetry": 0.39, "Vzz_axis": "towards a neighbouring Sb", "isotope": "35Cl", "quadrupole_coupling_size_MHz": 20.9, "highest_NQR_line_MHz": 10.7}, "Cl3": {"Vzz_1e21_V_per_m2": 9.38, "asymmetry": 0.1, "Vzz_axis": "towards a neighbouring Sb", "isotope": "35Cl", "quadrupole_coupling_size_MHz": 18.5, "highest_NQR_line_MHz": 9.28}}}, "structure": {"cell": {"a": 12.247, "b": 5.737, "c": 8.77, "beta": 116.36}, "sites": [["Tl", "4c", 0.2189, 0, 0.7205], ["Sb", "2a", 0, 0.9749, 0], ["Cl", "2a", 0, 0.3981, 0], ["Cl", "4c", 0.0411, -0.0061, 0.319], ["Cl", "4c", 0.2377, 0.0023, 0.1094]], "relaxed_in": "r²SCAN+rVV10", "starting_structure": "a calculated one from the Alexandria database"}, "ground_state": {"method": "r²SCAN+rVV10", "program": "dft", "energy_above_hull_meV_per_atom": 73, "magnetic_order": "none"}, "notes_on_the_results": {"notes": ["By Löwdin's projections, Cl1's p orbital along the axis of Vzz holds 1.55 electrons, and the two across it 1.91 each on average; Cl2's p orbital along the axis of Vzz holds 1.67 electrons, and the two across it 1.89 each on average; Cl3's p orbital along the axis of Vzz holds 1.70 electrons, and the two across it 1.86 each on average. These counts move charge from anions to cations, so they compare only between sites with like neighbours, and to about 0.03 electron. In our tests such counts followed large changes of a gradient, but not always those of about 10%.", "The remaining notes are on the crystal's structure and ground state.", "The crystal lies 73 meV per atom above another structure of this formula, one built by analogy with a form of K₂SbCl₅, in space group P2_1/c."]}, "run_times": {"this_property": ["r²SCAN+rVV10 single point with electric field gradients (8 atoms, 180 k-points): 12 s on 16 vCPUs (Intel Xeon).", "r²SCAN+rVV10 single point (8 atoms, 180 k-points): 7 s on 16 vCPUs (AMD EPYC).", "Together these used 5.1 vCPU-minutes."]}}